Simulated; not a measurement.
{"title": "First ligand exchange, on hydroxylated monoclinic HfO₂(-111), with 2.3 terminal OH, 2.3 bridging OH and 2.3 H₂O per nm²: Ta(NMe₂)₅ binds at O–H and loses NMe₂ as HNMe₂", "sort": "first ligand exchange", "process": "Steps of this sort occur in a precursor's half-cycle of atomic layer deposition. These molecules and this surface are one of many combinations that were calculated for comparison, and need not be a working process.", "equation": "O–H* + Ta(NMe₂)₅ → O–Ta(NMe₂)₄* + HNMe₂", "notation": "A star marks what is bound to the surface. NMe₂ is dimethylamido.", "surface": "hydroxylated monoclinic HfO₂(-111), with 2.3 terminal OH, 2.3 bridging OH and 2.3 H₂O per nm²", "molecules": ["Ta(NMe₂)₅, pentakis(dimethylamido)tantalum (PDMAT)", "HNMe₂, dimethylamine"], "series": [{"series": "on several surfaces: Ta(NMe₂)₅ binds at X–H and loses NMe₂ as HNMe₂", "what_changes": "the surface", "here": "hydroxylated monoclinic HfO₂(-111), with 2.3 terminal OH, 2.3 bridging OH and 2.3 H₂O per nm²"}], "method": {"slab": "The slab was cut from the bulk crystal, with 3 trilayers, of which the lowest is held. Water was partly split on it, at places that were sought with the learned potential PET-MAD and ranked in r²SCAN+rVV10. Its back has the same ending, which is held too. The cell has r²SCAN+rVV10's own lattice constants. For this record DFT relaxed all but the 54 held atoms of the slab's 144 (Hf₃₆H₂₄O₈₄), in a periodic cell of 11.87 by 12.09 Å at 114° (1.31 nm²) that is 30 Å high.", "dft": "Plane-wave PAW DFT in our DFT code, with a cutoff of 540 eV (around which the plane waves fade out), the Γ point alone, Gaussian smearing of 0.01 eV and a dipole correction. Each gas is one molecule in a box, at the same cutoff. Structures were converged on r²SCAN+rVV10's own forces, to 0.03 eV/Å unless a doubt says otherwise, by our optimiser, in which a learned potential only chooses the next point. Each energy is then a single point with a search for lower electronic states, magnetic ones included. The values in HSE06-D3(BJ), rev-vdW-DF2, RPBE and ωB97M-V are such single points on r²SCAN+rVV10's structures, and not those methods' own minima or saddles. RPBE has no dispersion term, so can put a state that dispersion binds, as it does a large adsorbed molecule, far too high.", "search": "Paths were searched with the potential PET-MAD (PET-MAD-S 1.6, learned from r²SCAN without spin), with D3(BJ) added. From 30 choices of reacting atoms it relaxed 224 poses with the bonds half made, tried to climb from 32 of them to saddles, and drove the bonds from 20 other starts, and found 36 paths, repeats included. The choices were of these sorts: at an OH₂ bonded to one Hf, with that group's own hydrogen; at an OH bonded to one Hf, with that group's own hydrogen; at an OH bonded to two Hf, with that group's own hydrogen; at an OH₂ bonded to one Hf, with the proton of a neighbour, an OH bonded to one Hf; at an OH bonded to two Hf, with the proton of a neighbour, an OH bonded to one Hf; at an OH₂ bonded to one Hf, with the proton of a neighbour, an OH bonded to two Hf; at an OH bonded to one Hf, with the proton of a neighbour, an OH₂ bonded to one Hf; at an OH bonded to one Hf, with the proton of a neighbour, an OH bonded to two Hf; and 5 more. A second learned potential made 186 further searches for saddles and relaxed 200 poses of the adsorbed gas. 8 of the lowest paths were then tried in DFT. The record gives one that runs downhill from the gas if there is one, and otherwise the lowest, preferring those without side reactions. Each saddle has a negative curvature in DFT, and was followed down on both sides. A lower path, or another reaction altogether, may exist. Any barrier between the gas and the path's start wasn't searched for in DFT.", "zero_point_terms": "They are harmonic, from the vibrations of 15 atoms at and around the reacting bonds, with all the others held. Each is for r²SCAN+rVV10's own states, and needn't suit a method whose value is between others. None is given for a value whose free molecule isn't wholly among those atoms.", "warnings": "The optimiser's points go through the program's interface for dynamics, which can warn of a trajectory's energy whenever the search jumps to an unrelated structure. A real change of electronic state at a given structure shows against its single point, and is then listed as a doubt."}, "known_errors": ["This sort of step missed our check against measurements. Against 4 measured apparent activation energies, of silanes with silica's OH and of water with Al–CH₃, with zero-point terms added, r²SCAN+rVV10 was off by 0.27 eV on average (31% of their mean size), and too low in 2. On the same structures the error was 0.26 eV (30%) in HSE06-D3(BJ), 0.28 eV (33%) in rev-vdW-DF2, 0.48 eV (56%) in RPBE. Of 5 differences over 0.3 eV between those cases, r²SCAN+rVV10 had the right sign in 3, and was off by 0.45 eV (55%) on average. One reference was measured in supercritical CO₂, and one is our slope through two measured rates. No barrier of a metal precursor, or on a nitride, was checked. As a rough test of energies, one molecule's ligand exchanges in r²SCAN+rVV10 released this share of a whole cycle's measured heat, which includes the film's condensation: 72% for Al₂O₃.", "In 97 random steps of this kind, searched with one potential, a second search with twice the tries found a path more than 0.1 eV lower, or one with no barrier, in 16, where barriers averaged 0.9 eV. Three slower ones hadn't ended, and neither search can find a mechanism that wasn't among its routes.", "On our structures, mostly of non-metals, VASP's single points repeated 133 of r²SCAN+rVV10's barriers to 0.008 eV on average (1% of their mean size), and 159 reaction energies to 0.012 eV (1%). A finer k-mesh moved such values by under 0.01 eV on average (under 1%), and by 0.17 eV at most.", "Energies are electronic ones, extrapolated to no smearing, with no zero-point, thermal or entropy terms and no spin–orbit coupling. They hold for this slab and coverage, and the slab's size wasn't varied for this case."], "doubts": ["Some of these results are doubtful; see the notes after them."], "reacting_bonds": {"site_and_mechanism": "at an OH bonded to one Hf, with the proton of a neighbour, an OH₂ bonded to one Hf", "bonds_to_form": ["H140–N147", "Ta145–O130"], "bonds_to_break": ["O134–H140"], "bonds_free_to_break_or_stay": ["Ta145–N147"]}, "outcome": "One saddle was found on the path. The path's largest rise is from the path's end to the products apart.", "values": [{"quantity": "barrier", "definition": "The energy of the saddle less that of the adsorbed complex. The path itself starts 0.09 eV above the latter, and no barrier between those two was calculated.", "eV": {"r²SCAN+rVV10": 0.13, "HSE06-D3(BJ)": 0.22, "rev-vdW-DF2": 0.29, "RPBE": 1.18, "ωB97M-V": 0.11}, "agreement": "The slab's 4 methods with dispersion span 0.18 eV, or 138% of r²SCAN+rVV10's value.", "zero_point_term_to_add_eV": {"r²SCAN+rVV10": -0.07}}, {"quantity": "saddle's energy from the gas", "definition": "The energy of the saddle less that of the reactants apart. It's negative where the saddle lies below the gas's level.", "eV": {"r²SCAN+rVV10": -0.83, "HSE06-D3(BJ)": -0.92, "rev-vdW-DF2": -0.43, "RPBE": 2.07, "ωB97M-V": -0.91}, "agreement": "The slab's 4 methods with dispersion agree on the sign, and span 0.49 eV, or 59% of r²SCAN+rVV10's value. RPBE, without dispersion, has the opposite sign to r²SCAN+rVV10."}, {"quantity": "reverse barrier", "definition": "The energy of the saddle less that of the path's end.", "eV": {"r²SCAN+rVV10": 0.49, "HSE06-D3(BJ)": 0.51, "rev-vdW-DF2": 0.5, "RPBE": 0.71, "ωB97M-V": 0.57}, "agreement": "The slab's 4 methods with dispersion span 0.08 eV, or 16% of r²SCAN+rVV10's value.", "zero_point_term_to_add_eV": {"r²SCAN+rVV10": -0.1}}, {"quantity": "largest rise", "definition": "Each method's own largest rise from one state to a later one, between the reactants and the products, among the states that it calculated. In r²SCAN+rVV10 it's from the path's end to the products apart.", "eV": {"r²SCAN+rVV10": 0.74, "HSE06-D3(BJ)": 0.58, "rev-vdW-DF2": 0.55, "RPBE": 2.07, "ωB97M-V": 0.83}, "agreement": "The slab's 4 methods with dispersion span 0.28 eV, or 38% of r²SCAN+rVV10's value."}, {"quantity": "adsorption energy", "definition": "The energy of the adsorbed complex less that of the reactants apart. It's negative where the gas binds, before it reacts. Only places near the reacting sites were searched.", "eV": {"r²SCAN+rVV10": -0.96, "HSE06-D3(BJ)": -1.14, "rev-vdW-DF2": -0.73, "RPBE": 0.88, "ωB97M-V": -1.02}, "agreement": "The slab's 4 methods with dispersion agree on the sign, and span 0.41 eV, or 43% of r²SCAN+rVV10's value. RPBE, without dispersion, has the opposite sign to r²SCAN+rVV10."}, {"quantity": "reaction energy", "definition": "The energy of the products apart less that of the reactants apart. It's negative where the step releases energy. The surface after was relaxed from this path's end, and may not be in its lowest form.", "eV": {"r²SCAN+rVV10": -0.58, "HSE06-D3(BJ)": -0.84, "rev-vdW-DF2": -0.39, "RPBE": 0.63, "ωB97M-V": -0.64}, "agreement": "The slab's 4 methods with dispersion agree on the sign, and span 0.45 eV, or 78% of r²SCAN+rVV10's value. RPBE, without dispersion, has the opposite sign to r²SCAN+rVV10."}, {"quantity": "reaction energy to the lowest product found", "definition": "The same equation's energy, to the lowest product of a separate search over sites and conformers, which a learned potential proposed and DFT relaxed. No path to that product was calculated. This case's series take this value. Its route or site, before it relaxed: at an OH bonded to one Hf, with that group's own hydrogen, from a start that also touches an O atom bonded to three Hf. In it O120 is bonded to Ta145, Hf112, Hf105 and Hf117; O131 is bonded to Ta145 and Hf105; Ta145 is bonded to O131, N174, N165, N183, O120 and N147. It's the lower of the two in r²SCAN+rVV10, but in RPBE the product of the plain reaction energy lies lower.", "eV": {"r²SCAN+rVV10": -1.51, "HSE06-D3(BJ)": -1.68, "rev-vdW-DF2": -0.97, "RPBE": 1.43, "ωB97M-V": -1.66}, "agreement": "The slab's 4 methods with dispersion agree on the sign, and span 0.71 eV, or 47% of r²SCAN+rVV10's value. RPBE, without dispersion, has the opposite sign to r²SCAN+rVV10."}, {"quantity": "reaction energy before anything leaves", "definition": "The energy of the path's end less that of the reactants apart.", "eV": {"r²SCAN+rVV10": -1.32, "HSE06-D3(BJ)": -1.43, "rev-vdW-DF2": -0.94, "RPBE": 1.36, "ωB97M-V": -1.47}, "agreement": "The slab's 4 methods with dispersion agree on the sign, and span 0.53 eV, or 40% of r²SCAN+rVV10's value. RPBE, without dispersion, has the opposite sign to r²SCAN+rVV10."}, {"quantity": "desorption energy of what leaves", "definition": "The energy of the products apart less that of the path's end. It includes the surface's relaxation afterwards, and no barrier to it was searched for.", "eV": {"r²SCAN+rVV10": 0.74, "HSE06-D3(BJ)": 0.58, "rev-vdW-DF2": 0.55, "RPBE": -0.72, "ωB97M-V": 0.83}, "agreement": "The slab's 4 methods with dispersion agree on the sign, and span 0.28 eV, or 38% of r²SCAN+rVV10's value. RPBE, without dispersion, has the opposite sign to r²SCAN+rVV10."}], "notes": ["No rate is given, since the barrier or the vibrations that were calculated don't support one."], "states": {"about": "All of these are r²SCAN+rVV10's, unless a key names another method. An atom's number is its place in the cell, and a bonded neighbour is any atom within about 1.3 times the sum of the covalent radii, which at a saddle can be a mere contact. Energies count from the surface before the step, with any arriving gas far away. An imaginary wavenumber is from DFT's curvature along a direction that the optimiser's model gave, so its size is a lower limit. Stiff vibrations are the harmonic ones above 1300 cm⁻¹, of the atoms around the reacting bonds alone. A slab's gap and edges are those of the whole thin slab at its k-points, surface states and underside included, so they aren't the material's own. Where a molecule has no bound empty level, its LUMO is a state of its box. The dipole is the whole cell's, and is positive where its positive end is on top.", "in_order": [{"state": "the surface before the step", "is": "a minimum", "lengths_Å": {"O134–H140": 0.97}, "stiff_vibrations_per_cm": [1668, 2909, 3742, 3829], "bonded_neighbours_Å": {"O130": "H142 0.96, Hf103 2.09", "O134": "H140 0.97, H138 1.01, Hf112 2.29", "H140": "O134 0.97"}, "bader_charges_e": {"O130": -1.27, "O134": -1.24, "H140": 0.6}, "gap_eV": {"r²SCAN+rVV10": 4.85, "HSE06-D3(BJ)": 5.89}, "band_edges_from_the_vacuum_eV": {"r²SCAN+rVV10": {"highest_filled": -6.57, "lowest_empty": -1.72}, "HSE06-D3(BJ)": {"highest_filled": -7.28, "lowest_empty": -1.39}}, "dipole_e_Å": 0.0}, {"state": "the arriving gas", "is": "a molecule of TaC₁₀H₃₀N₅", "lengths_Å": {"Ta145–N147": 2.03}, "bonded_neighbours_Å": {"Ta145": "N174 1.98, N183 2.03, N147 2.03, N156 2.04, N165 2.04", "N147": "C148 1.44, C146 1.45, Ta145 2.03"}, "bader_charges_e": {"Ta145": 2.64, "N147": -1.22}, "homo_lumo_gap_eV": {"r²SCAN+rVV10": 3.62, "HSE06-D3(BJ)": 4.46}}, {"state": "the adsorbed complex", "is": "a minimum off the path, the lowest that was found with the gas whole, which may lie at another site", "energy_eV": -0.96, "lengths_Å": {"Ta145–N147": 1.99, "N165–H139": 1.81, "H190–Hf116": 2.74}, "stiff_vibrations_per_cm": [1660, 2954, 3729, 3783], "bonded_neighbours_Å": {"Hf116": "O91 1.99, O110 2.05, O94 2.11, O118 2.15, O124 2.16, O122 2.19", "H139": "O133 0.99", "Ta145": "N174 1.98, N147 1.99, N183 2.02, N156 2.05, N165 2.13", "N147": "C148 1.45, C146 1.45, Ta145 1.99", "N165": "C164 1.46, C166 1.46, Ta145 2.13", "H190": "C184 1.10"}, "bader_charges_e": {"Hf116": 2.72, "H139": 0.62, "Ta145": 2.64, "N147": -1.22, "N165": -1.23, "H190": -0.01, "sum over the atoms from the gas": 0.06}, "gap_eV": {"r²SCAN+rVV10": 3.48, "HSE06-D3(BJ)": 4.34}, "dipole_e_Å": 0.51}, {"state": "the path's start", "is": "a minimum", "energy_eV": -0.87, "lengths_Å": {"H140–N147": 2.42, "Ta145–O130": 2.34, "O134–H140": 0.97, "Ta145–N147": 2.08}}, {"state": "the saddle", "is": "a saddle", "energy_eV": -0.83, "lengths_Å": {"H140–N147": 1.52, "Ta145–O130": 2.29, "O134–H140": 1.08, "Ta145–N147": 2.18}, "angles_deg": {"O134–H140–N147": 171, "Ta145–N147–H140": 97, "N147–Ta145–O130": 78}, "imaginary_wavenumber_per_cm": 102, "stiff_vibrations_per_cm": [1493, 1980, 3557, 3686], "bonded_neighbours_Å": {"O130": "H142 0.97, Ta145 2.29, Hf103 2.30", "O134": "H138 0.98, H140 1.08, Hf112 2.17", "H140": "O134 1.08", "Ta145": "N183 2.01, N174 2.04, N156 2.07, N165 2.12, N147 2.18, O130 2.29", "N147": "C146 1.46, C148 1.47, Ta145 2.18"}, "bader_charges_e": {"O130": -1.29, "O134": -1.26, "H140": 0.6, "Ta145": 2.73, "N147": -1.22}, "gap_eV": {"r²SCAN+rVV10": 2.69, "HSE06-D3(BJ)": 3.6}, "dipole_e_Å": 0.16}, {"state": "the path's end", "is": "a minimum", "energy_eV": -1.32, "lengths_Å": {"H140–N147": 1.03, "Ta145–O130": 2.17, "O134–H140": 1.92, "Ta145–N147": 2.43}, "stiff_vibrations_per_cm": [1322, 1444, 3252, 3630, 3707], "bonded_neighbours_Å": {"O130": "H142 0.97, Ta145 2.17, Hf103 2.36", "O134": "H138 0.97, Hf112 2.01", "H140": "N147 1.03", "Ta145": "N174 2.01, N183 2.02, N156 2.07, N165 2.08, N147 2.43, O130 2.17", "N147": "H140 1.03, C146 1.47, C148 1.48, Ta145 2.43"}, "bader_charges_e": {"O130": -1.3, "O134": -1.26, "H140": 0.45, "Ta145": 2.73, "N147": -1.14}, "gap_eV": {"r²SCAN+rVV10": 2.85, "HSE06-D3(BJ)": 3.76}, "dipole_e_Å": 0.42}, {"state": "the surface after the step", "is": "a minimum", "lengths_Å": {"Ta145–O130": 2.18}, "stiff_vibrations_per_cm": [3498, 3693], "bonded_neighbours_Å": {"O130": "H142 0.98, Ta145 2.18, Hf103 2.34", "O134": "H138 0.97, Hf112 1.98", "Ta145": "N156 1.95, N174 1.97, N165 2.00, N183 2.02, O130 2.18"}, "bader_charges_e": {"O130": -1.31, "O134": -1.26, "Ta145": 2.65}, "gap_eV": {"r²SCAN+rVV10": 3.53, "HSE06-D3(BJ)": 4.46}, "band_edges_from_the_vacuum_eV": {"r²SCAN+rVV10": {"highest_filled": -4.76, "lowest_empty": -1.24}, "HSE06-D3(BJ)": {"highest_filled": -5.36, "lowest_empty": -0.9}}, "dipole_e_Å": 0.59}, {"state": "the leaving gas", "is": "a molecule of C₂H₇N", "lengths_Å": {"H140–N147": 1.01}, "stiff_vibrations_per_cm": [1477, 3517], "bonded_neighbours_Å": {"H140": "N147 1.01", "N147": "H140 1.01, C146 1.45, C148 1.45"}, "bader_charges_e": {"H140": 0.34, "N147": -1.03}, "homo_lumo_gap_eV": {"r²SCAN+rVV10": 5.15, "HSE06-D3(BJ)": 5.61}}]}, "structures": {"about": "Positions in Å of the reacting groups and the atoms that hold them, with the vacuum along +z. The slab is periodic in its plane, so two bonded atoms may be printed a cell apart. The minima and saddles are r²SCAN+rVV10's.", "the path's start": "Hf103 1.97 5.62 14.87; Hf112 -1.14 6.92 15.00; O130 1.84 5.01 17.03; O134 -0.74 6.95 17.17; H138 -0.65 6.11 17.76; H140 0.00 7.51 17.42; H142 2.79 4.85 17.16; Ta145 1.38 4.96 19.32; C146 2.34 7.78 18.09; N147 1.66 7.02 19.11; C148 1.38 7.95 20.20; H149 3.24 8.28 18.48; H150 2.64 7.15 17.26; H151 1.71 8.59 17.69; H152 0.81 7.47 21.00; H153 0.81 8.81 19.83; H154 2.31 8.35 20.64; C155 4.44 5.68 19.36; N156 3.40 4.71 19.62; C157 3.97 3.63 20.41; H158 4.62 6.35 20.21; H159 4.21 6.30 18.49; H160 5.40 5.18 19.16; H161 3.18 2.96 20.78; H162 4.50 4.03 21.28; H163 4.69 3.04 19.83; C164 -1.59 3.95 18.48; N165 -0.76 5.03 18.99; C166 -1.64 5.98 19.67; H167 -0.98 3.19 18.00; H168 -2.35 4.33 17.78; H169 -2.15 3.44 19.29; H170 -2.39 6.39 18.98; H171 -1.08 6.82 20.08; H172 -2.20 5.51 20.49; C173 2.24 2.02 18.48; N174 1.30 2.91 19.12; C175 0.43 2.11 19.95; H176 2.97 2.56 17.89; H177 1.73 1.30 17.82; H178 2.79 1.42 19.22; H179 1.00 1.59 20.74; H180 -0.34 2.70 20.44; H181 -0.08 1.32 19.37; C182 -0.11 4.73 22.07; N183 1.07 5.09 21.30; C184 2.10 5.54 22.22; H185 -0.88 4.30 21.45; H186 0.16 4.00 22.84; H187 -0.53 5.61 22.59; H188 1.71 6.35 22.86; H189 2.41 4.72 22.89; H190 2.97 5.91 21.69", "the saddle": "Hf103 1.96 5.62 14.85; Hf112 -1.13 6.94 15.03; O130 1.79 4.89 17.02; O134 -0.81 6.89 17.18; H138 -1.07 6.01 17.50; H140 0.07 7.00 17.81; H142 2.73 4.73 17.18; Ta145 1.17 4.85 19.23; C146 2.17 7.74 18.01; N147 1.20 7.00 18.82; C148 0.72 7.95 19.83; H149 3.00 8.12 18.62; H150 2.58 7.10 17.23; H151 1.69 8.60 17.53; H152 0.04 7.48 20.53; H153 0.20 8.79 19.34; H154 1.55 8.38 20.40; C155 4.25 5.69 19.22; N156 3.20 4.78 19.61; C157 3.74 3.84 20.57; H158 4.40 6.50 19.96; H159 4.06 6.16 18.26; H160 5.21 5.16 19.15; H161 2.96 3.19 20.97; H162 4.20 4.37 21.42; H163 4.53 3.22 20.12; C164 -1.62 3.50 18.38; N165 -0.93 4.65 18.94; C166 -1.95 5.53 19.50; H167 -0.91 2.78 17.98; H168 -2.33 3.82 17.59; H169 -2.25 2.99 19.13; H170 -2.67 5.86 18.73; H171 -1.52 6.42 19.95; H172 -2.54 5.01 20.27; C173 2.26 1.98 18.57; N174 1.26 2.81 19.20; C175 0.44 1.97 20.05; H176 2.96 2.57 17.98; H177 1.80 1.24 17.90; H178 2.84 1.42 19.32; H179 1.05 1.54 20.87; H180 -0.37 2.53 20.51; H181 0.01 1.12 19.50; C182 -0.31 4.77 22.00; N183 0.82 5.18 21.18; C184 1.76 5.90 22.03; H185 -1.01 4.17 21.44; H186 0.05 4.17 22.86; H187 -0.84 5.64 22.42; H188 1.26 6.75 22.52; H189 2.14 5.25 22.83; H190 2.59 6.28 21.45", "the path's end": "Hf103 1.95 5.65 14.83; Hf112 -1.15 6.95 15.15; O130 1.89 5.25 17.15; O134 -1.10 7.09 17.15; H138 -1.04 6.28 17.68; H140 0.66 7.45 17.81; H142 2.84 5.04 17.15; Ta145 1.37 5.16 19.25; C146 2.46 8.17 18.43; N147 1.18 7.51 18.70; C148 0.34 8.42 19.51; H149 3.06 8.21 19.34; H150 3.01 7.62 17.68; H151 2.31 9.19 18.06; H152 -0.68 8.06 19.52; H153 0.34 9.42 19.06; H154 0.73 8.48 20.52; C155 4.54 5.83 18.87; N156 3.42 5.23 19.56; C157 3.95 4.55 20.74; H158 4.89 6.75 19.37; H159 4.32 6.07 17.84; H160 5.41 5.15 18.87; H161 3.15 4.11 21.33; H162 4.52 5.24 21.37; H163 4.63 3.75 20.43; C164 -1.47 4.00 18.44; N165 -0.70 4.99 19.20; C166 -1.66 5.74 20.00; H167 -0.80 3.33 17.91; H168 -2.15 4.49 17.73; H169 -2.09 3.39 19.11; H170 -2.35 6.32 19.37; H171 -1.15 6.42 20.68; H172 -2.28 5.06 20.60; C173 2.51 2.34 18.83; N174 1.41 3.15 19.34; C175 0.46 2.25 19.97; H176 3.27 2.96 18.36; H177 2.15 1.62 18.08; H178 2.98 1.77 19.64; H179 0.95 1.70 20.79; H180 -0.39 2.78 20.38; H181 0.09 1.49 19.27; C182 0.40 4.98 22.18; N183 1.19 5.69 21.19; C184 2.01 6.67 21.87; H185 -0.29 4.29 21.72; H186 1.05 4.41 22.86; H187 -0.18 5.67 22.81; H188 1.39 7.44 22.35; H189 2.61 6.21 22.66; H190 2.69 7.16 21.17"}, "notes_on_the_results": {"doubts": ["This path's product lies 0.9 eV above the lowest that was found in r²SCAN+rVV10, so the rise to it is this path's alone, and the step's may be far lower."]}, "run_times": ["search for the step's paths with the learned potential PET-MAD and D3(BJ) (190 atoms): 9,757 s on 16 vCPUs (Intel Xeon).", "first guesses at the step's saddles with the learned potential PET-MAD and D3(BJ) (190 atoms): 1,336 s on 16 vCPUs (AMD EPYC).", "searches for saddles and their ends with a learned potential, and not DFT, 3 runs (190 atoms): 38 to 367 s each on one shared H100.", "turning groups about their bonds, with no energies: 6 s on 4 vCPUs (AMD EPYC).", "relaxations with a learned potential, and not DFT, 2 runs (180 to 190 atoms): 35 to 43 s each on one shared H100.", "checks of the proposed structures with the learned potential PET-MAD and D3(BJ), 2 runs (190 atoms): 83 to 508 s each on 8 vCPUs (AMD EPYC, Intel Xeon).", "r²SCAN+rVV10 relaxation in our DFT code, with the learned potential PET-MAD choosing the steps, 10 runs (144 to 190 atoms): 88 to 840 s each on 16 vCPUs (AMD EPYC, Intel Xeon).", "r²SCAN+rVV10 single point in our DFT code, with a search for lower electronic states, 13 runs (144 to 190 atoms): 119 to 623 s each on 16 vCPUs (AMD EPYC, AMD EPYC 9755, Intel Xeon, Intel Xeon 6975P-C, Intel Xeon Platinum 8259CL).", "r²SCAN+rVV10 relaxation of a molecule in our DFT code, with the learned potential PET-MAD choosing the steps (46 atoms): 52 s on 16 vCPUs (AMD EPYC).", "r²SCAN+rVV10 single point of a molecule in our DFT code, with a search for lower electronic states (46 atoms): 48 s on 16 vCPUs (AMD EPYC).", "r²SCAN+rVV10 search for saddles and their ends in our DFT code, with the learned potential PET-MAD choosing the steps (190 atoms): 5,046 s on 16 vCPUs (Intel Xeon).", "search for the lowest product with the learned potential PET-MAD and D3(BJ) (190 atoms): 896 s on 16 vCPUs (AMD EPYC).", "r²SCAN+rVV10 relaxation of a molecule in our DFT code, with the learned potential PET-MAD choosing the steps, 2 runs (10 atoms): 17 to 30 s each on 8 vCPUs (AMD EPYC).", "r²SCAN+rVV10 single point of a molecule in our DFT code, with a search for lower electronic states, 2 runs (10 atoms): 19 to 20 s each on 8 vCPUs (AMD EPYC).", "rev-vdW-DF2 single point in our DFT code, with a search for lower electronic states, 2 runs (144 to 180 atoms): 75 to 163 s each on 16 vCPUs (AMD EPYC 9755, Intel Xeon).", "RPBE single point in our DFT code, with a search for lower electronic states, 2 runs (144 to 180 atoms): 157 to 172 s each on 16 vCPUs (Intel Xeon, Intel Xeon 6975P-C).", "HSE06-D3(BJ) single point in our DFT code, with a search for lower electronic states, 2 runs (144 to 180 atoms): 21 to 28 s each on one H100.", "ωB97M-V single point in our DFT code, with a search for lower electronic states, 2 runs (144 to 180 atoms): 58 to 64 s each on one H100.", "rev-vdW-DF2 single point of a molecule in our DFT code, with a search for lower electronic states (46 atoms): 31 s on 16 vCPUs (AMD EPYC).", "RPBE single point of a molecule in our DFT code, with a search for lower electronic states (46 atoms): 21 s on 16 vCPUs (AMD EPYC).", "HSE06-D3(BJ) single point of a molecule in our DFT code, with a search for lower electronic states (46 atoms): 11 s on one H200.", "ωB97M-V single point of a molecule in our DFT code, with a search for lower electronic states (46 atoms): 20 s on one H200.", "rev-vdW-DF2 single point of a molecule in our DFT code, with a search for lower electronic states (10 atoms): 17 s on 8 vCPUs (AMD EPYC).", "RPBE single point of a molecule in our DFT code, with a search for lower electronic states (10 atoms): 12 s on 8 vCPUs (AMD EPYC).", "HSE06-D3(BJ) single point of a molecule in our DFT code, with a search for lower electronic states (10 atoms): 20 s on 8 vCPUs (AMD EPYC).", "ωB97M-V single point of a molecule in our DFT code, with a search for lower electronic states (10 atoms): 58 s on 8 vCPUs (AMD EPYC).", "rev-vdW-DF2 single points on 4 structures in our DFT code, with a search for lower electronic states (190 atoms): 482 s on 16 vCPUs (Intel Xeon).", "RPBE single points on 4 structures in our DFT code, with a search for lower electronic states (190 atoms): 510 s on 16 vCPUs (Intel Xeon).", "HSE06-D3(BJ) single points on 4 structures in our DFT code, with a search for lower electronic states (190 atoms): 107 s on one H100.", "ωB97M-V single points on 4 structures in our DFT code, with a search for lower electronic states (190 atoms): 286 s on one H100.", "r²SCAN+rVV10 force constants by finite differences in our DFT code, 6 runs (46 to 190 atoms): 491 to 2,691 s each on 16 vCPUs (AMD EPYC, Intel Xeon).", "r²SCAN+rVV10 force constants by finite differences in our DFT code (10 atoms): 70 s on 8 vCPUs (AMD EPYC)."]}